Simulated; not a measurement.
{"formula": "YIrO4", "space_group": "P2_1/c", "property": "relaxed structure and formation energy", "method": {"name": "r²SCAN", "program": "Our DFT code, and our DFT code for spin–orbit coupling, in r²SCAN's locally collinear form", "known_error": "On oxides and halides in our tests, it missed measured formation enthalpies by 0.07 eV per atom and volumes by 1% on average. Its competing phases and elements may have used one too. Put on one zero, their energies agreed within 0.13 meV per atom in nine of ten, but about one magnetic run in fifty ended in another state."}, "notes": ["A learned potential took the relaxation's first steps, and DFT finished it. No distortion of lower symmetry was looked for, except any that an order of spins or orbitals brings, so the crystal may be unstable against one.", "The values with spin–orbit coupling rest on a further run, with no atom moved and the spins started along c. All the others leave it out. In our tests on six compounds, our DFT code and VASP differed by 0.01 eV per atom on average in the coupling's effect on the formation energy.", "The hull is built from a list of measured and predicted phases of these elements, in the same method. Most of those were relaxed by a learned potential and then loosely by DFT, which in a few left the potential's cell as it was.", "In our tests the cohesive energies of 22 transition metals missed by 0.4 eV per atom on average, and a compound carries its elements' errors in proportion.", "A label such as O1 counts that element's sites, in the structure's order.", "The formation energy is relative to hcp Y (ferromagnetic in r²SCAN, unlike the real metal; the moments lower it by about 40 meV per atom), fcc Ir and O₂ molecules.", "Our list of phases has no other structure of this formula, so none was compared.", "Its two gaps alone don't show whether spin–orbit coupling has inverted the bands.", "The magnetic orders were compared without spin–orbit coupling, which is strong on Ir, and can change which is lowest.", "r²SCAN can choose the wrong magnetic order, or give one to a crystal that really has none."], "caution": "Some of these results are doubtful; see the notes after them.", "structure": {"cell": {"a": 7.524, "b": 5.334, "c": 7.335, "beta": 98.94}, "sites": [["Y", "4e", 0.1523, 0.2205, 0.392], ["Ir", "4e", 0.338, 0.7292, 0.1995], ["O", "4e", 0.1121, 0.5257, 0.1764], ["O", "4e", 0.1873, 0.0122, 0.1205], ["O", "4e", 0.3328, 0.6228, 0.9445], ["O", "4e", 0.4399, 0.0976, 0.8049]], "relaxed_in": "r²SCAN", "before_relaxation": {"source": "a calculated one from the Alexandria database", "space_group": "P2_1/c", "cell": {"a": 7.645, "b": 5.359, "c": 7.407, "beta": 99.11}, "sites": [["Y", "4e", 0.1501, 0.2187, 0.3911], ["Ir", "4e", 0.3404, 0.7288, 0.2013], ["O", "4e", 0.1122, 0.524, 0.1752], ["O", "4e", 0.1894, 0.0142, 0.1207], ["O", "4e", 0.3331, 0.6238, 0.946], ["O", "4e", 0.4393, 0.0921, 0.8084]]}}, "values": {"formation_energy_eV_per_atom": -2.106, "energy_above_hull_meV_per_atom": 11, "cohesive_energy_eV_per_atom": 5.87, "band_gap_eV": 0.18, "gap_is_direct": false, "least_direct_gap_eV": 0.23, "density_g_per_cm3": 7.88, "volume_Å3_per_atom": 12.12, "magnetic_order": "antiferromagnetic", "kind_of_order_is_decided_in_this_method": true, "net_moment_μB_per_formula_unit": 0.0, "formation_energy_with_spin_orbit_eV_per_atom": -2.131, "band_gap_with_spin_orbit_eV": 0.16, "dimensions_of_bonding": 3, "is_polar": false, "nearest_neighbours_Å": {"Ir–O": 1.91, "Y–O": 2.18}, "neighbours": {"Y": "7 O at 2.18 to 2.54 Å [1 more O at 2.98 Å]", "Ir": "6 O at 1.91 to 2.01 Å [IrO₆ octahedron, angles 80 to 99°]", "O1": "1 Ir at 2.00 Å and 3 Y (1 at 2.23, 1 at 2.26 and 1 at 2.52 Å)", "O2": "1 Ir at 1.92 Å and 2 Y at 2.18 and 2.33 Å", "O3": "2 Ir at 1.95 and 1.97 Å (139° apart) and 1 Y at 2.28 Å", "O4": "2 Ir at 1.91 and 2.01 Å (134° apart) and 1 Y at 2.54 Å"}, "shortest_distances_of_other_pairs_Å": {"Y–Ir": 3.38, "Ir–Ir": 3.61, "Y–Y": 3.68}, "lowest_mixture_of_other_formulas": [{"formula": "Y3IrO7", "space_group": "Cmcm", "share_of_atoms": 0.611, "formation_energy_eV_per_atom": -2.945, "structure_is_from": "Alexandria"}, {"formula": "IrO2", "space_group": "P4_2/mnm", "share_of_atoms": 0.333, "formation_energy_eV_per_atom": -0.949, "structure_is_from": "the Materials Project"}, {"formula": "O2", "space_group": "C2/m", "share_of_atoms": 0.056, "formation_energy_eV_per_atom": -0.028, "structure_is_from": "the Materials Project"}], "energy_above_that_mixture_meV_per_atom": 11}, "notes_on_the_results": {"notes": ["In a separate calculation of its elastic constants at 0 K, a strain lowered the structure's energy, so it came out mechanically unstable. These values are for it undistorted.", "The relaxed crystal is itself among the listed phases, one from Alexandria.", "The band gap is indirect, from a point near k = (0.43, 0.33, −0.32) to a point near k = (0.26, 0, −0.51). The least direct gap lies at the zone-boundary point k = (0.5, 0, −0.5). Here k is in the reciprocal axes of the conventional cell.", "Without a U, the gap in r²SCAN of a compound with moments on an open d shell can be several times too narrow.", "By the formula's charges, its Ir has four 5d electrons, and in an octahedron spin–orbit coupling usually leaves such an ion with no moment (J = 0). So the real crystal may well have no moments on Ir, and no order of them. In our tests K₂OsBr₆ and Ba₂YIrO₆ kept their moments even with the coupling, though both are really non-magnetic (Warzanowski et al., doi:10.1103/PhysRevB.108.125120, 2023; and Hammerath et al., arXiv:1707.06027, 2017).", "The two runs' gaps are 0.16 eV with the coupling and 0.19 eV without it. The gap with the coupling is given as it stands, so its difference from the ground state's own gap includes the change of PAW data. The run with the coupling was started afresh, and also from larger moments. The starts ended within 0.1 meV per atom of each other, and the first is given. The spins' common axis was held where it started, and another may be lower in energy.", "With spin–orbit coupling, Ir's spin density can point many ways within each atom, and r²SCAN has no unique form for that. The run with it takes the locally collinear form, which follows the spin's direction at each point. The gap and Ir's spin can depend strongly on that choice, and on the code. The projected form, which is our DFT code's default and takes only the spin along one axis, tends to give narrower gaps, and the multicollinear form wider ones. None is known to be the most accurate. We haven't tested this form's energies or densities of states against another code."]}, "run_times": {"relaxation_and_ground_state": ["The learned potential PET-MAD, first guess at the structure, which DFT may not use (24 atoms): 15 s on 4 vCPUs (AMD EPYC).", "Our DFT code, r²SCAN single point, 3 runs (24 atoms, spin-polarised): from 21 s (32 k-points) to 6.0 min (128 k-points) on 4 vCPUs, summing to 8.2 min.", "Our DFT code, r²SCAN single point, 18 runs: from 6 s (24 atoms, 100 k-points, light settings) to 43 s (48 atoms, 60 k-points, spin-polarised, light settings) on 16 vCPUs (AMD EPYC), summing to 7.9 min.", "Our DFT code, r²SCAN relaxation (24 atoms, 128 k-points, spin-polarised, 7 steps): 6 s on one H100 GPU.", "Our DFT code, r²SCAN relaxation (24 atoms, 72 k-points, spin-polarised, 7 steps): 1.7 min on 4 vCPUs (AMD EPYC 9R45).", "Our DFT code, r²SCAN relaxation, 3 runs (spin-polarised): from 38 s (48 atoms, 36 k-points, 7 steps) to 3.4 min (48 atoms, 72 k-points, 9 steps) on 16 vCPUs (AMD EPYC), summing to 5.7 min.", "Our DFT code, r²SCAN single point with band energies, 2 runs (24 atoms, 128 k-points, spin-polarised): 34 s (bands at 40 k-points) and 50 s (bands at 154 k-points) on 16 vCPUs (AMD EPYC).", "Our DFT code, r²SCAN single point with band energies (24 atoms, 48 k-points, bands at 15 k-points, spin-polarised): 48 s on 16 vCPUs (Intel Xeon).", "Our DFT code, r²SCAN+SOC single point with band energies, 2 runs (24 atoms, 48 k-points, bands at 15 k-points, with a search for the band edges over many further k-points): 2.0 min each on 16 vCPUs (Intel Xeon).", "Together these used 6.0 vCPU-hours and 6 s of an H100."]}}